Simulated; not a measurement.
{"formula": "Na2BaCrO4", "space_group": "I-42m", "property": "effective masses", "method": {"name": "r²SCAN+U without spin–orbit coupling or phonons, as the bare bands' conductivity masses, averaged over each edge's carriers at 300 K", "program": "The DFT code and BoltzTraP2 26.3.1"}, "notes": ["A carrier's mass is the harmonic mean over directions.", "The distance to the next band is the least at one k-point, among the states within 0.1 eV of the edge.", "The moments are held in their order, which a real crystal may have lost at 300 K. Another order, even of nearly the same energy, can halve or double a heavy mass.", "These masses can depend strongly on the U, and with the same U two codes differed by a quarter in one of our tests. Real carriers in such a crystal may hop as small polarons, which are left out.", "The remaining notes are on the crystal's structure and ground state.", "In our tests on oxides, the gap in r²SCAN with a U missed measured ones by 0.5 eV on average, and was about as often too wide as too narrow.", "r²SCAN+U can choose the wrong magnetic order, or give one to a crystal that really has none."], "caution": "Some of these results are doubtful; see the notes after them.", "structure": {"cell": {"a": 5.805, "c": 7.026}, "sites": [["Na", "4d", 0, 0.5, 0.25], ["Ba", "2a", 0, 0, 0], ["Cr", "2b", 0, 0, 0.5], ["O", "8i", 0.1797, 0.1797, 0.3577]], "relaxed_in": "r²SCAN+U (U = 1 eV on Cr)", "starting_structure": "a calculated one from the Alexandria database"}, "values": {"electron_mass_mₑ": 5.1, "electron_masses_by_direction_mₑ": {"in the ab plane": 4.1, "along c": 10}, "electron_density_of_states_mass_mₑ": 8.4, "effective_density_of_conduction_states_at_300_K_per_cm3": 6.1e+20, "distance_to_the_next_conduction_band_of_its_spin_eV": 0.0, "hole_mass_mₑ": 6.5, "hole_masses_by_direction_mₑ": {"in the ab plane": 4.7, "along c": 29}, "hole_density_of_states_mass_mₑ": 8.6, "effective_density_of_valence_states_at_300_K_per_cm3": 6.3e+20, "distance_to_the_next_valence_band_of_its_spin_eV": 0.0}, "ground_state": {"method": "r²SCAN+U", "program": "dft", "energy_above_hull_meV_per_atom": 19, "magnetic_order": "antiferromagnetic"}, "notes_on_the_results": {"notes": ["The magnetic cell is twice as large as the crystal's primitive cell. That folds the bands, so the next band can be the same one, brought from another wavevector."], "on_the_method": {"known_error": "We have no test on magnets or on bands as narrow as its electrons' and holes', whose masses depend strongly on the functional and the U, and whose real carriers often hop as small polarons."}}, "run_times": {"this_property": ["r²SCAN+U single point with band energies, 5 runs (16 atoms, 192 k-points, spin-polarised): from 20 s (bands at 30 k-points) to 72 s (bands at 320 k-points) on 16 vCPUs (Intel Xeon), summing to 4.1 min.", "BoltzTraP2, band interpolation and Boltzmann transport (16 atoms, 12 bands, 283 irreducible k-points): 4 s on 4 vCPUs (AMD EPYC).", "Together these used 66 vCPU-minutes."]}}